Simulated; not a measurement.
{"material": "amorphous SiO₂/largely crystalline HfO₂ with an oxide layer of 50% La and 50% Sr", "family": "dipole layers between amorphous silica and largely crystalline hafnia", "design": {"dopant": "La", "codopant": "Sr", "share": 50}, "added_cations_1e14_per_cm2": {"La": 3.63, "Sr": 3.63}, "method": "Learned potentials made this structure. NEP89 quenched the two films, and PET-MAD relaxed them, and then, with every mass set to 25 u, melted the middle of the stack at 5000 K, held it at 3200 K for 4.5 ps, cooled it to 1400 K in 9 ps and then to 100 K, and relaxed it. r²SCAN at 500 eV (PAW, Γ point, dipole correction) then relaxed it for up to 12 steps, towards 0.12 eV/Å. Atoms tagged 0 stayed where the potentials put them, and those tagged 2 moved as one body. The undoped stacks' and crystalline oxides' values were calculated beforehand in the DFT code, with the same PAW files. A threshold shift is the vacuum step of a blank, which is the same stack with a layer of HfO₂, less this stack's.", "check_against_measurements": "This method missed its check: for six elements, differences between mean shifts were 0.32 V off, where 0.25 was allowed and predicting no change gives 0.44. That supports a large change's direction, and not its size. The other quantities are unchecked. Measured with Sr alone, in other stacks: the most negative of five caps of unknown dose (Kirsch et al., Applied Physics Letters, 2008), whose shifts were 0.25 to 0.6 V in size (Sivasubramani et al., VLSI Symposium 2007).", "limits": "There is no silicon channel, gate metal or fixed charge, and the layer was put at the interface by hand. The potentials have no explicit long-range electrostatics. PET-MAD's energies favour large dipoles more than r²SCAN's do, so it probably exaggerates differences between layers. The slab's free faces can set its gap. The melt's height is fixed by an assumed volume for each oxide, which the added thickness mostly repeats.", "note": "This is one small glass. Its step scatters from glass to glass by 0.6 to 1.2 V, depending on the layer, so only the mean of many is a prediction. A state's shares are as the DFT code divides it among the atoms, and another division would give other shares.", "zero_of_the_shifts": "The blank only adds HfO₂ to HfO₂, which should shift nothing, yet its vacuum step lies 0.26 ± 0.05 V from that of the stack with no layer, for an unknown cause. So the zero of these shifts is unsure by about that much, and those from the blank were mostly more negative than the measured ones.", "threshold_shift_of_all_cells_V": {"mean": -0.976, "standard_error": 0.083, "cells": 127, "mean_from_the_stack_with_no_layer": -0.716}, "r2SCAN": {"vacuum_step_hafnia_less_silica_eV": -0.177, "slab_gap_eV": 3.853, "highest_filled_state_shares": {"Si": 0.0, "O": 0.94, "Hf": 0.06, "La": 0.0, "Sr": 0.0}, "lowest_empty_state_shares": {"Si": 0.21, "O": 0.66, "Hf": 0.01, "La": 0.04, "Sr": 0.09}, "threshold_shift_V": -1.196, "largest_force_left_eV_per_angstrom": 0.091, "dopants": {"La": {"effective_coordination_number": 4.66, "oxygen_bond_angstrom": 2.372, "share_of_its_oxygens_on_Si": 0.5, "share_of_its_oxygens_on_Hf": 0.56}, "Sr": {"effective_coordination_number": 4.28, "oxygen_bond_angstrom": 2.469, "share_of_its_oxygens_on_Si": 0.62, "share_of_its_oxygens_on_Hf": 0.44}}, "Si_O_Si_bridges": 41, "oxygens_on_one_Si": 15, "O_O_bonds": 0}, "structure_from_the_learned_potentials": {"cell_angstrom": [10.5, 10.5, 29.0], "elements": "Si Si Si O Si O Si O O O O Si Si Si Si O O Si O Si Si O O Si O Si O O Si O O Si O Si O Si Si O Si Si Si O O O O O O O O Si O O O O Si O O O O O O O O O O O O O O O O O O Hf Hf O O O O O O O O O Hf O O O O O O O O Hf O O O Hf O Hf O O Hf O Hf Hf Hf O O O Hf O O Hf Hf O O Hf O O Hf Hf O O O Hf Hf O O Hf Hf O Hf O O O O Hf Hf O O Hf O O O La O La La O Sr O O O Sr Sr O Sr O O La O", "tags": "101111000111011101011101101001101000010001110000010101001001000001010111211112112111222122212111221211221122222222112222112121111211212112121221111111111111111111", "positions_angstrom": [[3.245, 5.47, 11.034], [4.583, 10.281, 5.994], [7.495, 6.688, 10.871], [0.54, 0.848, 10.835], [1.578, 10.217, 10.327], [8.322, 4.021, 9.909], [7.96, 3.932, 8.38], [3.571, 0.845, 5.236], [2.392, 4.998, 7.498], [3.051, 0.884, 13.675], [6.356, 6.886, 9.648], [7.425, 7.635, 13.827], [2.43, 1.911, 5.753], [3.69, 0.49, 12.219], [4.876, 2.836, 10.399], [3.956, 1.803, 11.28], [4.439, 0.126, 7.597], [1.82, 1.784, 14.39], [9.932, 1.533, 7.253], [7.659, 3.564, 11.422], [9.475, 1.112, 11.115], [3.946, 6.185, 12.266], [4.771, 2.489, 8.775], [3.028, 7.551, 16.636], [7.45, 5.278, 11.666], [3.667, 1.329, 8.399], [4.356, 4.308, 10.613], [2.744, 3.464, 5.325], [8.448, 7.494, 6.551], [8.646, 6.675, 14.286], [5.083, 10.219, 12.414], [3.612, 7.319, 6.281], [1.814, 4.852, 11.455], [7.721, 10.218, 5.813], [0.664, 5.128, 5.632], [2.115, 6.365, 8.33], [6.062, 6.389, 8.02], [9.17, 2.638, 11.591], [2.249, 4.91, 5.874], [8.604, 1.15, 8.106], [9.87, 1.815, 5.649], [6.428, 2.596, 10.766], [2.693, 0.421, 9.37], [0.631, 8.956, 9.76], [9.361, 3.34, 5.311], [0.924, 1.578, 5.184], [7.606, 2.42, 7.921], [9.434, 7.773, 7.829], [8.337, 8.736, 5.511], [10.169, 7.657, 9.263], [4.711, 6.505, 7.16], [0.696, 2.899, 17.456], [7.852, 10.403, 7.425], [8.639, 0.12, 12.04], [9.651, 4.77, 6.055], [9.295, 4.494, 7.628], [0.66, 6.42, 9.021], [6.132, 10.405, 5.468], [3.072, 6.178, 5.225], [8.976, 7.237, 10.318], [4.128, 8.732, 5.695], [7.008, 7.414, 7.245], [8.808, 6.131, 5.721], [6.715, 4.896, 8.009], [2.352, 7.602, 7.291], [2.576, 9.89, 11.607], [8.712, 0.802, 5.069], [3.12, 6.372, 9.63], [2.51, 1.845, 7.38], [8.762, 0.771, 9.646], [7.188, 7.78, 12.074], [7.285, 3.268, 13.013], [8.67, 1.696, 23.857], [3.588, 7.082, 19.798], [9.044, 10.5, 19.674], [6.016, 0.235, 17.502], [2.697, 2.913, 15.204], [8.64, 3.447, 21.903], [3.001, 4.008, 18.044], [2.043, 8.518, 19.818], [0.986, 8.682, 23.931], [9.026, 7.07, 18.116], [7.328, 1.191, 19.804], [1.884, 5.873, 19.687], [4.795, 5.185, 22.387], [8.674, 8.689, 23.867], [8.637, 10.436, 21.911], [1.211, 0.789, 15.554], [5.914, 3.438, 22.091], [3.424, 1.689, 23.869], [8.643, 6.947, 21.901], [2.166, 2.333, 19.843], [0.67, 6.941, 22.102], [4.098, 3.384, 19.588], [5.782, 1.824, 15.378], [9.945, 4.981, 20.216], [3.426, 8.68, 23.857], [7.384, 6.938, 23.483], [4.057, 7.295, 17.872], [10.05, 5.193, 22.388], [4.697, 1.541, 20.352], [4.767, 8.717, 20.31], [7.379, 3.442, 23.483], [3.391, 6.918, 21.909], [0.62, 7.25, 18.854], [2.269, 0.189, 19.853], [10.05, 8.688, 22.4], [3.385, 10.442, 21.912], [3.386, 3.429, 21.903], [3.424, 5.176, 23.863], [10.051, 1.69, 22.395], [0.984, 1.691, 23.925], [0.981, 5.19, 23.921], [7.382, 10.44, 23.491], [8.087, 7.09, 19.889], [8.9, 10.417, 17.7], [0.662, 3.44, 22.105], [2.135, 10.436, 23.5], [6.235, 8.686, 23.915], [0.664, 10.438, 22.117], [7.904, 3.334, 19.876], [6.941, 2.526, 16.945], [6.229, 5.189, 23.912], [3.571, 8.803, 15.742], [8.671, 5.197, 23.854], [10.318, 1.209, 16.975], [5.687, 10.45, 19.459], [8.602, 3.246, 18.063], [3.652, 0.073, 18.52], [2.134, 6.932, 23.494], [1.921, 4.483, 16.33], [9.824, 8.506, 20.209], [4.794, 1.69, 22.393], [0.568, 5.369, 17.671], [6.232, 1.695, 23.916], [7.267, 8.933, 19.479], [7.308, 5.292, 19.849], [4.802, 8.684, 22.39], [0.933, 3.941, 19.243], [5.91, 10.439, 22.106], [5.913, 3.129, 18.627], [2.134, 3.436, 23.492], [5.916, 6.934, 22.092], [4.516, 5.233, 20.276], [6.037, 7.013, 14.372], [0.117, 4.392, 12.778], [1.528, 7.87, 17.216], [9.022, 5.279, 16.337], [3.985, 0.558, 16.293], [0.372, 4.658, 15.015], [6.785, 9.833, 10.708], [7.52, 9.168, 14.392], [2.946, 6.151, 15.745], [9.743, 1.879, 20.284], [7.376, 8.801, 16.853], [4.097, 8.088, 13.496], [0.76, 2.308, 13.349], [5.581, 4.664, 14.099], [8.678, 1.763, 15.844], [0.613, 0.24, 18.754], [7.538, 1.071, 13.97], [6.983, 4.251, 16.049]]}, "structure_after_r2SCAN": {"cell_angstrom": [10.5, 10.5, 29.0], "elements": "Si Si Si O Si O Si O O O O Si Si Si Si O O Si O Si Si O O Si O Si O O Si O O Si O Si O Si Si O Si Si Si O O O O O O O O Si O O O O Si O O O O O O O O O O O O O O O O O O Hf Hf O O O O O O O O O Hf O O O O O O O O Hf O O O Hf O Hf O O Hf O Hf Hf Hf O O O Hf O O Hf Hf O O Hf O O Hf Hf O O O Hf Hf O O Hf Hf O Hf O O O O Hf Hf O O Hf O O O La O La La O Sr O O O Sr Sr O Sr O O La O", "tags": "101111000111011101011101101001101000010001110000010101001001000001010111211112112111222122212111221211221122222222112222112121111211212112121221111111111111111111", "positions_angstrom": [[3.29, 5.588, 11.01], [4.583, 10.281, 5.994], [7.518, 6.757, 10.856], [0.527, 0.926, 10.802], [1.572, 10.274, 10.348], [8.363, 3.98, 9.896], [7.96, 3.932, 8.38], [3.571, 0.845, 5.236], [2.392, 4.998, 7.498], [3.115, 1.156, 13.656], [6.373, 6.897, 9.632], [7.468, 7.761, 13.783], [2.43, 1.911, 5.753], [3.676, 0.618, 12.222], [4.853, 2.908, 10.375], [3.913, 1.89, 11.23], [4.439, 0.126, 7.597], [1.944, 2.179, 14.312], [9.932, 1.533, 7.253], [7.645, 3.625, 11.406], [9.464, 1.155, 11.114], [4.072, 6.284, 12.196], [4.771, 2.489, 8.775], [3.227, 7.958, 16.528], [7.598, 5.345, 11.618], [3.667, 1.329, 8.399], [4.314, 4.374, 10.535], [2.744, 3.464, 5.325], [8.448, 7.494, 6.551], [8.776, 6.889, 14.162], [5.066, 10.332, 12.373], [3.612, 7.319, 6.281], [1.818, 5.089, 11.434], [7.721, 10.218, 5.813], [0.664, 5.128, 5.632], [2.115, 6.365, 8.33], [6.062, 6.389, 8.02], [9.104, 2.647, 11.672], [2.249, 4.91, 5.874], [8.604, 1.15, 8.106], [9.87, 1.815, 5.649], [6.406, 2.681, 10.729], [2.7, 0.42, 9.368], [0.642, 9.0, 9.764], [9.361, 3.34, 5.311], [0.924, 1.578, 5.184], [7.606, 2.42, 7.921], [9.434, 7.773, 7.829], [8.337, 8.736, 5.511], [10.189, 7.703, 9.261], [4.711, 6.505, 7.16], [0.928, 3.391, 17.351], [7.852, 10.403, 7.425], [8.658, 0.123, 12.017], [9.651, 4.77, 6.055], [9.295, 4.494, 7.628], [0.661, 6.448, 9.016], [6.132, 10.405, 5.468], [3.072, 6.178, 5.225], [8.993, 7.324, 10.312], [4.128, 8.732, 5.695], [7.008, 7.414, 7.245], [8.808, 6.131, 5.721], [6.715, 4.896, 8.009], [2.352, 7.602, 7.291], [2.532, 10.014, 11.668], [8.712, 0.802, 5.069], [3.154, 6.454, 9.584], [2.51, 1.845, 7.38], [8.752, 0.806, 9.648], [7.174, 7.856, 12.032], [7.165, 3.392, 12.966], [8.864, 2.154, 23.732], [3.776, 7.526, 19.681], [9.242, 10.928, 19.576], [6.199, 0.67, 17.412], [2.868, 3.332, 15.049], [8.834, 3.905, 21.778], [3.228, 4.479, 17.91], [2.226, 8.977, 19.684], [1.179, 9.14, 23.806], [9.212, 7.53, 17.976], [7.523, 1.614, 19.704], [2.078, 6.348, 19.565], [4.988, 5.642, 22.262], [8.868, 9.146, 23.742], [8.831, 10.893, 21.786], [1.305, 1.284, 15.535], [6.108, 3.896, 21.966], [3.618, 2.147, 23.744], [8.837, 7.404, 21.776], [2.387, 2.792, 19.714], [0.864, 7.399, 21.976], [4.335, 3.847, 19.447], [5.868, 2.187, 15.295], [10.162, 5.429, 20.079], [3.62, 9.137, 23.732], [7.578, 7.395, 23.358], [4.257, 7.683, 17.751], [10.244, 5.65, 22.263], [4.906, 2.005, 20.233], [4.946, 9.163, 20.19], [7.572, 3.9, 23.358], [3.585, 7.376, 21.784], [0.812, 7.71, 18.718], [2.426, 0.636, 19.752], [10.244, 9.145, 22.275], [3.578, 10.899, 21.787], [3.579, 3.887, 21.778], [3.618, 5.633, 23.738], [10.245, 2.148, 22.27], [1.177, 2.148, 23.8], [1.175, 5.648, 23.796], [7.576, 10.897, 23.366], [8.287, 7.513, 19.766], [9.033, 10.872, 17.615], [0.856, 3.898, 21.98], [2.329, 10.894, 23.376], [6.429, 9.143, 23.79], [0.857, 10.895, 21.992], [8.139, 3.716, 19.74], [7.114, 2.788, 16.854], [6.423, 5.646, 23.787], [3.802, 9.193, 15.634], [8.865, 5.654, 23.729], [10.396, 1.754, 16.929], [5.864, 10.892, 19.373], [8.859, 3.428, 17.907], [3.824, 0.516, 18.438], [2.328, 7.39, 23.369], [2.076, 4.904, 16.207], [10.018, 8.947, 20.082], [4.987, 2.147, 22.268], [0.779, 5.837, 17.544], [6.425, 2.153, 23.791], [7.45, 9.355, 19.382], [7.572, 5.698, 19.631], [4.996, 9.141, 22.265], [1.183, 4.41, 19.137], [6.103, 10.897, 21.982], [6.151, 3.552, 18.527], [2.328, 3.894, 23.367], [6.11, 7.392, 21.967], [4.729, 5.695, 20.148], [6.129, 7.068, 14.341], [0.072, 4.684, 12.729], [1.735, 8.329, 17.088], [9.144, 5.646, 16.286], [4.079, 0.934, 16.202], [0.491, 5.01, 14.932], [6.771, 9.875, 10.71], [7.496, 9.312, 14.318], [3.105, 6.584, 15.604], [9.934, 2.334, 20.17], [7.572, 9.215, 16.798], [4.197, 8.166, 13.483], [0.911, 2.658, 13.224], [5.529, 4.714, 14.213], [8.786, 2.063, 15.644], [0.769, 0.718, 18.65], [7.573, 1.254, 13.874], [7.166, 4.538, 15.998]]}, "run_times": ["melt and quench of 2 cells with the learned potential PET-MAD, 64 runs (162 atoms): 2,197 to 5,242 s each on 4 vCPUs (AMD EPYC, Intel Xeon).", "r²SCAN relaxation, 128 runs (162 atoms): 117 to 1,333 s each on 16 vCPUs (AMD EPYC, Intel Xeon).", "HSE06 single point, 4 runs (162 atoms): 443 to 691 s each on 16 vCPUs (AMD EPYC)."]}